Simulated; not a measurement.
{"formula": "BaTmFe4O7", "space_group": "P2_1", "property": "orbital make-up of the electronic states", "method": {"name": "r²SCAN+U (U = 2.5 eV on Fe), with Löwdin's projections of the states", "program": "our DFT code", "known_error": "In our tests on eleven compounds of Cr to Ni, VASP's U, which acts on other orbitals than our DFT code's, gave the d states 1 to 9 points more of the valence edge, in one made the lowest empty state another band's, and moved the d states' centre up by up to 0.4 eV and the anion's p down by up to 0.6 in the five where those were compared, while another choice of orbitals often changes a share by 10 to 60% of itself."}, "notes": ["Our DFT code projects the states on free atoms' orbitals, made orthogonal by Löwdin's method, and our own script averages over energy, so counts and shares are approximate.", "A shell's centre is the mean energy of the middle 80% of its filled states, over all its element's atoms, and its marks are the means around their 10% and 90% points. Its count includes its share of the bonds, so a formally empty shell has one too.", "What a shell has below the lowest energy that is counted, as in the 2s bands of N, O and F, is left out, so its count can be short.", "Energies are from the valence-band top, and states are counted down to −12 eV, or −17 for Ba 5p. A shell may have gaps between its marks, so its centre is a mean and needn't be a level. Weight in a distant band can pull a mark far out, and the centre too.", "The U lowers the filled states of the shell that it acts on and raises the empty ones, so these figures depend on its size.", "The shares of the highest filled and the lowest empty state are means over any states that are degenerate with them. Those within 0.3 eV can differ, since a flatter band nearby can outweigh that state.", "The rest of the states lies in shells that aren't named, such as most elements' outer s, or in no orbital, as between the atoms. Most metals' empty p shells aren't projected on, so their neighbours' counts and shares take in part of that weight.", "The empty d shell of Ba is projected on for the shares, and not for the counts.", "The d shells of Ba and Tm are wide enough to take in part of the neighbours' states, so their weight in the filled states can be too high.", "These states are calculated without spin–orbit coupling, which would split Ba 5p.", "The remaining notes are on the crystal's structure and ground state.", "Tm is calculated as trivalent, with its 4f electrons held in the core, so their moment and levels are left out. Its PAW file is pslibrary's, regenerated with an added f projector that was set by agreement with VASP.", "Tm's empty 4f level may really lie below the conduction band, and narrow the gap.", "In our tests on oxides, the gap in r²SCAN with a U missed measured ones by 0.5 eV on average, and was about as often too wide as too narrow.", "r²SCAN+U can choose the wrong magnetic order, or give one to a crystal that really has none.", "With a U, an order of the d orbitals can distort a crystal far more than it really does."], "caution": "The crystal's structure or ground state is in some doubt; see the notes after the results.", "structure": {"cell": {"a": 6.247, "b": 9.094, "c": 6.261, "beta": 90.95}, "sites": [["Ba", "2a", 0.2317, 0, 0.2645], ["Tm", "2a", 0.2453, 0.2525, 0.7506], ["Fe", "2a", 0.0084, 0.8734, 0.7674], ["Fe", "2a", 0.2473, 0.6267, 0.4969], ["Fe", "2a", 0.2834, 0.6305, 0.9736], ["Fe", "2a", 0.496, 0.8714, 0.7343], ["O", "2a", 0.0294, 0.2425, 0.4625], ["O", "2a", 0.0424, 0.7763, 0.0354], ["O", "2a", 0.2204, 0.494, 0.7417], ["O", "2a", 0.2376, 0.4955, 0.2337], ["O", "2a", 0.2434, 0.0024, 0.7219], ["O", "2a", 0.438, 0.2216, 0.0487], ["O", "2a", 0.4637, 0.7757, 0.4384]], "relaxed_in": "r²SCAN+U (U = 2.5 eV on Fe)", "starting_structure": "a calculated one from the Materials Project"}, "values": {"filled_shells": {"Ba 5p": {"electrons_per_atom": 5.9, "centre_eV": -12.61, "lower_mark_eV": -12.7, "upper_mark_eV": -12.0}, "Tm 5d": {"electrons_per_atom": 1.2, "centre_eV": -4.38, "lower_mark_eV": -6.1, "upper_mark_eV": -2.2}, "Fe 3d": {"electrons_per_atom": 6.1, "centre_eV": -4.26, "lower_mark_eV": -7.3, "upper_mark_eV": -0.8}, "O 2p": {"electrons_per_atom": 5.2, "centre_eV": -3.93, "lower_mark_eV": -6.0, "upper_mark_eV": -1.9}}, "shares_within_0.3_eV_of_the_valence_band_top_percent": {"Fe 3d": 83, "O 2p": 14, "Tm 5d": 1, "the rest": 2}, "shares_within_0.3_eV_of_the_conduction_band_bottom_percent": {"Fe 3d": 82, "O 2p": 11, "Tm 5d": 1, "Ba 5d": 1, "the rest": 4}, "shares_of_the_highest_filled_state_percent": {"Fe 3d": 83, "O 2p": 14, "Ba 5d": 1, "the rest": 2}, "shares_of_the_lowest_empty_state_percent": {"Fe 3d": 81, "O 2p": 11, "Tm 5d": 1, "the rest": 6}, "other_spins_edge_below_the_valence_band_top_eV": 0.09, "other_spins_edge_above_the_conduction_band_bottom_eV": 0.16, "top_and_bottom_have_opposite_spins": true}, "ground_state": {"method": "r²SCAN+U", "program": "our DFT code", "energy_above_hull_meV_per_atom": 36, "magnetic_order_without_4f_moments": "ferrimagnetic", "kind_of_order_is_decided_in_this_method": false}, "notes_on_the_results": {"notes": ["The highest energy at which Ba 5p holds most of the states is −12.44 eV, and the next band begins 4.65 eV above that.", "The remaining notes are on the crystal's structure and ground state.", "The crystal's relaxation began in space group I-4 with 13 atoms in the primitive cell, and didn't keep that symmetry.", "The lowest calculated mixture of competing phases rests on the fitted energy of Fe, with which that metal's compounds are usually off by 0.1 eV for each of its atoms, and seldom by over 0.3. Alloys and other metal-rich compounds of Fe are left out in r²SCAN+U, and one of them might lower the mixture.", "The magnetic order is undecided, since the runs disagree on how the lowest states rank.", "Against the structure on which the magnetic orders were first compared, the lowest one's relaxation strains the crystal by up to 2.7% and shifts atoms by up to 0.19 Å.", "The electrons with a U may settle in several states, and this is the lowest that a search found in this cell."]}, "run_times": {"this_property": ["Our DFT code, r²SCAN+U single point with density of states, 2 runs (26 atoms, 48 k-points, 486-point k-mesh for the density of states, spin-polarised): 4.8 to 5.0 min each on 16 vCPUs (AMD EPYC).", "Of these, the runs added for the analysis of the shells (methods run: r²SCAN+U) used 76 vCPU-minutes.", "Of these, the runs added for the analysis of the band edges (methods run: r²SCAN+U) used 81 vCPU-minutes.", "A calculation may also rest on runs that weren't added for it."]}}